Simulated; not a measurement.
{"formula": "GdPt", "space_group": "Pnma", "property": "orbital make-up of the electronic states", "method": {"name": "r²SCAN, with Löwdin's projections of the states", "program": "our DFT code", "known_error": "In our tests on 61 crystals, our DFT code and VASP agreed within 0.05 eV on a centre and 1 point on a share nine times in ten, but another choice of orbitals often changes a share by 10 to 60% of itself, and typically moves a centre by 0.1 eV, or by 0.3 for an early metal's d and 0.7 for a metal's p."}, "notes": ["Our DFT code projects the states on free atoms' orbitals, made orthogonal by Löwdin's method, and our own script averages over energy, so counts and shares are approximate.", "A shell's centre is the mean energy of the middle 80% of its filled states, over all its element's atoms, and its marks are the means around their 10% and 90% points. Its count includes its share of the bonds, so a formally empty shell has one too.", "r²SCAN puts Gd's filled 4f states about 3 eV too high, and its empty ones too low.", "Energies are from the Fermi level, and states are counted down to −12 eV, or −17 for Gd 5d. A shell may have gaps between its marks, so its centre is a mean and needn't be a level. Weight in a distant band can pull a mark far out, and the centre too.", "Densities of states are of both spins, and are converged to about 5%, except beside narrow peaks and in dips. Those at the Fermi level are averaged over about 0.1 eV, so beside a steep edge they take in its tail.", "The rest of the states lies in shells that aren't named, such as most elements' outer s, or in no orbital, as between the atoms. Most metals' empty p shells aren't projected on, so their neighbours' counts and shares take in part of that weight.", "The d shell of Gd is wide enough to take in part of the neighbours' states, so its weight in the filled states and at the Fermi level can be too high.", "These states are calculated without spin–orbit coupling, which would split Gd 4f and Pt 5d.", "The remaining notes are on the crystal's structure and ground state.", "r²SCAN can choose the wrong magnetic order in a metal."], "structure": {"cell": {"a": 7.174, "b": 4.492, "c": 5.612}, "sites": [["Gd", "4c", 0.1824, 0.25, 0.1408], ["Pt", "4c", 0.0442, 0.25, 0.6548]], "relaxed_in": "r²SCAN", "starting_structure": "a measured one from the Crystallography Open Database"}, "values": {"filled_shells": {"Gd 5d": {"electrons_per_atom": 2.0, "centre_eV": -2.8, "lower_mark_eV": -5.0, "upper_mark_eV": -0.3}, "Gd 4f": {"electrons_per_atom": 7.1, "centre_eV": -5.32, "lower_mark_eV": -5.4, "upper_mark_eV": -5.2}, "Pt 5d": {"electrons_per_atom": 9.0, "centre_eV": -3.41, "lower_mark_eV": -4.6, "upper_mark_eV": -2.3}}, "states_at_the_fermi_level_per_eV_per_atom": 0.53, "mean_states_per_eV_per_atom_in_ranges_from_the_fermi_level": {"−1.5 to 0 eV": 0.33, "−0.3 to 0 eV": 0.52, "0 to 0.3 eV": 0.57, "0 to 1.5 eV": 0.75}, "shares_at_the_fermi_level_percent": {"Gd 5d": 62, "Pt 5d": 10, "Gd 4f": 2, "the rest": 25}, "states_at_the_fermi_level_per_eV_per_atom_of_its_element": {"Gd 5d": 0.66, "Gd 4f": 0.026, "Pt 5d": 0.11}}, "ground_state": {"method": "r²SCAN", "program": "our DFT code", "energy_above_hull_meV_per_atom": 0, "magnetic_order": "ferromagnetic"}, "notes_on_the_results": {"notes": ["Within 1.5 eV of the Fermi level the density of states, per eV and atom and averaged over about 0.1 eV, is highest (1.05) at the upper end of that range. Within 1.5 eV of the Fermi level it is lowest (0.092) at −1.45 eV."]}, "run_times": {"this_property": ["Our DFT code, r²SCAN single point with density of states (8 atoms, 280 k-points, 1,620-point k-mesh for the density of states, spin-polarised): 54 s on 16 vCPUs (AMD EPYC)."]}}